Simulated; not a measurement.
{"formula": "LiH2C5O4", "space_group": "P-1", "property": "orbital make-up of the electronic states", "method": {"name": "r²SCAN, with Löwdin's projections of the states", "program": "our DFT code", "known_error": "In our tests on 61 crystals, our DFT code and VASP agreed within 0.05 eV on a centre and 1 point on a share nine times in ten, but another choice of orbitals often changes a share by 10 to 60% of itself, and typically moves a centre by 0.1 eV, or by 0.3 for an early metal's d and 0.7 for a metal's p."}, "notes": ["Our DFT code projects the states on free atoms' orbitals, made orthogonal by Löwdin's method, and our own script averages over energy, so counts and shares are approximate.", "A shell's centre is the mean energy of the middle 80% of its filled states, over all its element's atoms, and its marks are the means around their 10% and 90% points. Its count includes its share of the bonds, so a formally empty shell has one too.", "What a shell has below the lowest energy that is counted, as in the 2s bands of N, O and F, is left out, so its count can be short.", "Energies are from the valence-band top, and states are counted down to −12 eV. A shell may have gaps between its marks, so its centre is a mean and needn't be a level. Weight in a distant band can pull a mark far out, and the centre too.", "The shares of the highest filled and the lowest empty state are means over any states that are degenerate with them. Those within 0.3 eV can differ, since a flatter band nearby can outweigh that state.", "The rest of the states lies in shells that aren't named, such as most elements' outer s, or in no orbital, as between the atoms. Most metals' empty p shells aren't projected on, so their neighbours' counts and shares take in part of that weight.", "The remaining notes are on the crystal's structure and ground state.", "The gap in r²SCAN is typically 20 to 30% too narrow, by our tests."], "values": {"filled_shells": {"H 1s": {"electrons_per_atom": 0.6, "centre_eV": -6.29, "lower_mark_eV": -9.6, "upper_mark_eV": -2.7}, "C 2p": {"electrons_per_atom": 2.4, "centre_eV": -4.84, "lower_mark_eV": -9.7, "upper_mark_eV": -0.7}, "O 2p": {"electrons_per_atom": 4.7, "centre_eV": -3.02, "lower_mark_eV": -7.5, "upper_mark_eV": -0.5}}, "shares_within_0.3_eV_of_the_valence_band_top_percent": {"O 2p": 53, "C 2p": 45, "the rest": 1}, "shares_within_0.3_eV_of_the_conduction_band_bottom_percent": {"C 2p": 72, "O 2p": 25, "the rest": 3}, "shares_of_the_highest_filled_state_percent": {"O 2p": 54, "C 2p": 45, "the rest": 1}, "shares_of_the_lowest_empty_state_percent": {"C 2p": 72, "O 2p": 25, "the rest": 3}}, "structure": {"cell": {"a": 5.067, "b": 7.146, "c": 7.271, "alpha": 83.01, "beta": 75.9, "gamma": 81.79}, "sites": [["Li", "2i", 0.2494, 0.0308, 0.387], ["H", "2i", 0.1775, 0.1654, 0.0439], ["H", "2i", 0.3523, 0.4382, 0.3339], ["C", "2i", 0.0985, 0.3135, 0.0262], ["C", "2i", 0.1472, 0.6208, 0.8538], ["C", "2i", 0.2501, 0.4278, 0.8815], ["C", "2i", 0.2762, 0.7684, 0.7056], ["C", "2i", 0.4934, 0.6768, 0.2317], ["O", "2i", 0.1217, 0.8976, 0.6405], ["O", "2i", 0.2997, 0.5827, 0.3378], ["O", "2i", 0.4643, 0.2412, 0.3427], ["O", "2i", 0.467, 0.8507, 0.2205]], "relaxed_in": "r²SCAN", "starting_structure": "a measured one from the Crystallography Open Database"}, "ground_state": {"method": "r²SCAN", "program": "our DFT code", "energy_above_hull_meV_per_atom": 135, "magnetic_order": "none"}, "run_times": {"this_property": ["Our DFT code, r²SCAN single point with density of states (24 atoms, 80 k-points, 768-point k-mesh for the density of states): 38 s on 16 vCPUs (AMD EPYC)."]}}